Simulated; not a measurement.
{"material": "amorphous Zr₀.₇Mg₀.₃O₁.₇ on 4H-SiC", "family": "amorphous insulators on GaN and silicon carbide", "design": {"channel": "4H-SiC", "host": "Zr", "guest": "Mg", "share": 0.3, "nitrogen": 0}, "what": "one periodic stack of amorphous Zr₀.₇Mg₀.₃O₁.₇ and 4H-SiC(0001), with two interfaces", "formula": "Mg11Zr26C120H24O75Si120", "method": "Quenched from the melt with the learned potential PET-MAD, and partly relaxed in r²SCAN with the channel's inner planes held. The barriers use this stack's line-up, HSE06 edges for the channel, and dielectric-dependent PBE0 edges for the vibrating glass. The channel is two mirrored halves, whose backs are capped with hydrogen and face each other across a gap.", "check_against_measurements": {"summary": "Barriers for holes were compared with 18 photoemission values from three groups, mostly of simple oxides on GaN. A change of insulator within one group's values was 0.63 eV off, against 1.03 eV for predicting no change, but among the metal oxides alone it was hardly better than predicting no change. Barriers for electrons failed the same check (1.6 eV off, no better than no change), and oxynitrides, the interface's own dipole and the other properties are unchecked.", "properties": {"barrier for holes": {"bar": "missed, with an error in a change of 0.63 eV, where 0.5 was allowed and predicting no change gives 1.03", "least_change_taken_as_resolved": "0.65 eV"}}, "failed": {"barrier for electrons": "an error in a change of 1.63 eV, against a bar of 0.50 and 1.60 for predicting no change"}}, "known_limit": "Against 12 measured cases on GaN and SiC, ten of this method's conduction edges were within about 0.8 eV, as often high as low. MgO's was about 3 eV too low, and that of an oxide of Al and Ti 1.5 eV too high. So a change in the barrier for electrons between insulators was no better than predicting none.", "caveats": ["By our own rule, a cell is partly crystallised if its cations' strongest Bragg peak is over half a perfect crystal's. Glassy ones have 0.15 to 0.4 of it, and some lie between.", "The hybrid's gaps of these glasses can miss those of real films by about 2 eV either way. Silica's is 9.9 eV against a measured 8.9 (Afanas'ev and Stesmans, 2000), and MgO's barriers on GaN are 2.3 eV for holes and 0.1 for electrons, against a measured 1.2 and 2.8 (Supardan and colleagues, 2019)."], "quench_ps": 13.8, "partly_crystallised": false, "strongest_bragg_peak_of_the_cations": 0.318, "barriers_ev": {"electrons": 0.425, "holes": 2.154}, "r2scan_gap_at_one_k_point_ev": 2.855, "largest_force_left_ev_angstrom": 0.032, "structure_from_learned_potential": {"lattice_angstrom": [[9.228, 5.328, 0.0], [-9.228, 5.328, 0.0], [0.0, 0.0, 43.921]], "sites_fractional": [["Si", 0.0001, 0.4997, 0.6242], ["Si", 0.1637, 0.8331, 0.6234], ["Si", 0.9965, 0.0017, 0.6237], ["Si", 0.1622, 0.3321, 0.6252], ["Si", 0.3331, 0.6701, 0.6241], ["Si", 0.3277, 0.1628, 0.6227], ["Si", 0.5005, 0.4998, 0.625], ["Si", 0.6655, 0.8306, 0.6252], ["Si", 0.4977, 0.9995, 0.6242], ["Si", 0.6655, 0.3331, 0.6233], ["Si", 0.834, 0.6673, 0.6257], ["Si", 0.8317, 0.1641, 0.6236], ["C", 0.1651, 0.6667, 0.6096], ["C", 0.3308, 0.9983, 0.609], ["C", 0.1634, 0.1672, 0.6096], ["C", 0.3326, 0.5001, 0.6114], ["C", 0.5008, 0.8337, 0.6101], ["C", 0.4975, 0.3323, 0.6099], ["C", 0.6668, 0.6649, 0.6105], ["C", 0.8296, 0.997, 0.6095], ["C", 0.6651, 0.1663, 0.6101], ["C", 0.8336, 0.5011, 0.6105], ["C", 0.9974, 0.8338, 0.6102], ["C", 0.9982, 0.3332, 0.6096], ["Si", 0.1664, 0.6666, 0.5666], ["Si", 0.3329, 0.9995, 0.5664], ["Si", 0.1658, 0.1669, 0.5666], ["Si", 0.3332, 0.5, 0.5674], ["Si", 0.5004, 0.8334, 0.567], ["Si", 0.4996, 0.3334, 0.5667], ["Si", 0.6668, 0.6663, 0.5672], ["Si", 0.8324, 0.9991, 0.5667], ["Si", 0.6663, 0.1665, 0.5668], ["Si", 0.8335, 0.5005, 0.567], ["Si", 0.9991, 0.8332, 0.5669], ["Si", 0.9998, 0.3334, 0.5668], ["C", 0.1667, 0.5, 0.5524], ["C", 0.3333, 0.8333, 0.5524], ["C", 0.1667, 1.0, 0.5524], ["C", 0.3333, 0.3333, 0.5524], ["C", 0.5, 0.6667, 0.5524], ["C", 0.5, 0.1667, 0.5524], ["C", 0.6667, 0.5, 0.5524], ["C", 0.8333, 0.8333, 0.5524], ["C", 0.6667, 1.0, 0.5524], ["C", 0.8333, 0.3333, 0.5524], ["C", 0.0, 0.6667, 0.5524], ["C", 0.0, 0.1667, 0.5524], ["Si", 0.1667, 0.5, 0.5093], ["Si", 0.3333, 0.8333, 0.5093], ["Si", 0.1667, 1.0, 0.5093], ["Si", 0.3333, 0.3333, 0.5093], ["Si", 0.5, 0.6667, 0.5093], ["Si", 0.5, 0.1667, 0.5093], ["Si", 0.6667, 0.5, 0.5093], ["Si", 0.8333, 0.8333, 0.5093], ["Si", 0.6667, 1.0, 0.5093], ["Si", 0.8333, 0.3333, 0.5093], ["Si", 0.0, 0.6667, 0.5093], ["Si", 0.0, 0.1667, 0.5093], ["C", 0.1667, 0.6667, 0.4949], ["C", 0.3333, 0.0, 0.4949], ["C", 0.1667, 0.1667, 0.4949], ["C", 0.3333, 0.5, 0.4949], ["C", 0.5, 0.8333, 0.4949], ["C", 0.5, 0.3333, 0.4949], ["C", 0.6667, 0.6667, 0.4949], ["C", 0.8333, 0.0, 0.4949], ["C", 0.6667, 0.1667, 0.4949], ["C", 0.8333, 0.5, 0.4949], ["C", 0.0, 0.8333, 0.4949], ["C", 0.0, 0.3333, 0.4949], ["Si", 0.1667, 0.6667, 0.452], ["Si", 0.3333, 0.0, 0.452], ["Si", 0.1667, 0.1667, 0.452], ["Si", 0.3333, 0.5, 0.452], ["Si", 0.5, 0.8333, 0.452], ["Si", 0.5, 0.3333, 0.452], ["Si", 0.6667, 0.6667, 0.452], ["Si", 0.8333, 0.0, 0.452], ["Si", 0.6667, 0.1667, 0.452], ["Si", 0.8333, 0.5, 0.452], ["Si", 0.0, 0.8333, 0.452], ["Si", 0.0, 0.3333, 0.452], ["C", 1.0, 0.5, 0.4378], ["C", 0.1667, 0.8333, 0.4378], ["C", 0.0, 0.0, 0.4378], ["C", 0.1667, 0.3333, 0.4378], ["C", 0.3333, 0.6667, 0.4378], ["C", 0.3333, 0.1667, 0.4378], ["C", 0.5, 0.5, 0.4378], ["C", 0.6667, 0.8333, 0.4378], ["C", 0.5, 1.0, 0.4378], ["C", 0.6667, 0.3333, 0.4378], ["C", 0.8333, 0.6667, 0.4378], ["C", 0.8333, 0.1667, 0.4378], ["Si", 1.0, 0.5, 0.3946], ["Si", 0.1667, 0.8333, 0.3946], ["Si", 0.0, 0.0, 0.3946], ["Si", 0.1667, 0.3333, 0.3946], ["Si", 0.3333, 0.6667, 0.3946], ["Si", 0.3333, 0.1667, 0.3946], ["Si", 0.5, 0.5, 0.3946], ["Si", 0.6667, 0.8333, 0.3946], ["Si", 0.5, 1.0, 0.3946], ["Si", 0.6667, 0.3333, 0.3946], ["Si", 0.8333, 0.6667, 0.3946], ["Si", 0.8333, 0.1667, 0.3946], ["C", 0.1667, 0.6667, 0.3803], ["C", 0.3333, 0.0, 0.3803], ["C", 0.1667, 0.1667, 0.3803], ["C", 0.3333, 0.5, 0.3803], ["C", 0.5, 0.8333, 0.3803], ["C", 0.5, 0.3333, 0.3803], ["C", 0.6667, 0.6667, 0.3803], ["C", 0.8333, 0.0, 0.3803], ["C", 0.6667, 0.1667, 0.3803], ["C", 0.8333, 0.5, 0.3803], ["C", 0.0, 0.8333, 0.3803], ["C", 0.0, 0.3333, 0.3803], ["H", 0.1667, 0.6667, 0.3559], ["H", 0.3333, 0.0, 0.3559], ["H", 0.1667, 0.1667, 0.3559], ["H", 0.3333, 0.5, 0.3559], ["H", 0.5, 0.8333, 0.3559], ["H", 0.5, 0.3333, 0.3559], ["H", 0.6667, 0.6667, 0.3559], ["H", 0.8333, 0.0, 0.3559], ["H", 0.6667, 0.1667, 0.3559], ["H", 0.8333, 0.5, 0.3559], ["H", 0.0, 0.8333, 0.3559], ["H", 0.0, 0.3333, 0.3559], ["Si", 0.9983, 0.4975, 0.0002], ["Si", 0.1652, 0.833, 0.9974], ["Si", 0.0005, 0.0015, 0.0002], ["Si", 0.1653, 0.3349, 0.001], ["Si", 0.3336, 0.667, 0.9995], ["Si", 0.3355, 0.169, 0.9992], ["Si", 0.4985, 0.5008, 0.0006], ["Si", 0.6698, 0.8334, 0.0003], ["Si", 0.4974, 0.0046, 0.9966], ["Si", 0.6655, 0.3345, 0.0002], ["Si", 0.8338, 0.6688, 0.0012], ["Si", 0.8318, 0.1652, 0.0005], ["C", 0.1657, 0.6658, 0.0131], ["C", 0.3319, 0.0004, 0.013], ["C", 0.1681, 0.1685, 0.0137], ["C", 0.3323, 0.5011, 0.0147], ["C", 0.5012, 0.8371, 0.0122], ["C", 0.5003, 0.3347, 0.0144], ["C", 0.6662, 0.6662, 0.0149], ["C", 0.8334, 0.0003, 0.0146], ["C", 0.6646, 0.1668, 0.0132], ["C", 0.8331, 0.5005, 0.014], ["C", 0.0008, 0.8346, 0.0141], ["C", 0.9982, 0.3325, 0.0148], ["Si", 0.1666, 0.6667, 0.0567], ["Si", 0.3331, 0.9999, 0.0564], ["Si", 0.1672, 0.1668, 0.0571], ["Si", 0.3331, 0.5003, 0.0575], ["Si", 0.5002, 0.8346, 0.0564], ["Si", 0.5, 0.3333, 0.0574], ["Si", 0.6666, 0.6666, 0.0576], ["Si", 0.8332, 0.9999, 0.0575], ["Si", 0.6656, 0.1661, 0.0568], ["Si", 0.8333, 0.5, 0.0574], ["Si", 0.0006, 0.8338, 0.0571], ["Si", 0.9998, 0.3334, 0.0576], ["C", 0.1667, 0.5, 0.0715], ["C", 0.3333, 0.8333, 0.0715], ["C", 0.1667, 1.0, 0.0715], ["C", 0.3333, 0.3333, 0.0715], ["C", 0.5, 0.6667, 0.0715], ["C", 0.5, 0.1667, 0.0715], ["C", 0.6667, 0.5, 0.0715], ["C", 0.8333, 0.8333, 0.0715], ["C", 0.6667, 1.0, 0.0715], ["C", 0.8333, 0.3333, 0.0715], ["C", 0.0, 0.6667, 0.0715], ["C", 0.0, 0.1667, 0.0715], ["Si", 0.1667, 0.5, 0.1147], ["Si", 0.3333, 0.8333, 0.1147], ["Si", 0.1667, 1.0, 0.1147], ["Si", 0.3333, 0.3333, 0.1147], ["Si", 0.5, 0.6667, 0.1147], ["Si", 0.5, 0.1667, 0.1147], ["Si", 0.6667, 0.5, 0.1147], ["Si", 0.8333, 0.8333, 0.1147], ["Si", 0.6667, 1.0, 0.1147], ["Si", 0.8333, 0.3333, 0.1147], ["Si", 0.0, 0.6667, 0.1147], ["Si", 0.0, 0.1667, 0.1147], ["C", 0.1667, 0.6667, 0.129], ["C", 0.3333, 0.0, 0.129], ["C", 0.1667, 0.1667, 0.129], ["C", 0.3333, 0.5, 0.129], ["C", 0.5, 0.8333, 0.129], ["C", 0.5, 0.3333, 0.129], ["C", 0.6667, 0.6667, 0.129], ["C", 0.8333, 0.0, 0.129], ["C", 0.6667, 0.1667, 0.129], ["C", 0.8333, 0.5, 0.129], ["C", 0.0, 0.8333, 0.129], ["C", 0.0, 0.3333, 0.129], ["Si", 0.1667, 0.6667, 0.172], ["Si", 0.3333, 0.0, 0.172], ["Si", 0.1667, 0.1667, 0.172], ["Si", 0.3333, 0.5, 0.172], ["Si", 0.5, 0.8333, 0.172], ["Si", 0.5, 0.3333, 0.172], ["Si", 0.6667, 0.6667, 0.172], ["Si", 0.8333, 0.0, 0.172], ["Si", 0.6667, 0.1667, 0.172], ["Si", 0.8333, 0.5, 0.172], ["Si", 0.0, 0.8333, 0.172], ["Si", 0.0, 0.3333, 0.172], ["C", 1.0, 0.5, 0.1862], ["C", 0.1667, 0.8333, 0.1862], ["C", 0.0, 0.0, 0.1862], ["C", 0.1667, 0.3333, 0.1862], ["C", 0.3333, 0.6667, 0.1862], ["C", 0.3333, 0.1667, 0.1862], ["C", 0.5, 0.5, 0.1862], ["C", 0.6667, 0.8333, 0.1862], ["C", 0.5, 1.0, 0.1862], ["C", 0.6667, 0.3333, 0.1862], ["C", 0.8333, 0.6667, 0.1862], ["C", 0.8333, 0.1667, 0.1862], ["Si", 1.0, 0.5, 0.2293], ["Si", 0.1667, 0.8333, 0.2293], ["Si", 0.0, 0.0, 0.2293], ["Si", 0.1667, 0.3333, 0.2293], ["Si", 0.3333, 0.6667, 0.2293], ["Si", 0.3333, 0.1667, 0.2293], ["Si", 0.5, 0.5, 0.2293], ["Si", 0.6667, 0.8333, 0.2293], ["Si", 0.5, 1.0, 0.2293], ["Si", 0.6667, 0.3333, 0.2293], ["Si", 0.8333, 0.6667, 0.2293], ["Si", 0.8333, 0.1667, 0.2293], ["C", 0.1667, 0.6667, 0.2437], ["C", 0.3333, 0.0, 0.2437], ["C", 0.1667, 0.1667, 0.2437], ["C", 0.3333, 0.5, 0.2437], ["C", 0.5, 0.8333, 0.2437], ["C", 0.5, 0.3333, 0.2437], ["C", 0.6667, 0.6667, 0.2437], ["C", 0.8333, 0.0, 0.2437], ["C", 0.6667, 0.1667, 0.2437], ["C", 0.8333, 0.5, 0.2437], ["C", 0.0, 0.8333, 0.2437], ["C", 0.0, 0.3333, 0.2437], ["H", 0.1667, 0.6667, 0.268], ["H", 0.3333, 0.0, 0.268], ["H", 0.1667, 0.1667, 0.268], ["H", 0.3333, 0.5, 0.268], ["H", 0.5, 0.8333, 0.268], ["H", 0.5, 0.3333, 0.268], ["H", 0.6667, 0.6667, 0.268], ["H", 0.8333, 0.0, 0.268], ["H", 0.6667, 0.1667, 0.268], ["H", 0.8333, 0.5, 0.268], ["H", 0.0, 0.8333, 0.268], ["H", 0.0, 0.3333, 0.268], ["O", 0.3243, 0.6792, 0.6614], ["Zr", 0.3224, 0.3759, 0.8721], ["O", 0.8384, 0.1543, 0.6601], ["Zr", 0.5568, 0.3459, 0.7553], ["O", 0.696, 0.5103, 0.7831], ["Zr", 0.3336, 0.8492, 0.6906], ["O", 0.6913, 0.8068, 0.9061], ["O", 0.2683, 0.561, 0.77], ["O", 0.1262, 0.2898, 0.9034], ["O", 0.9933, 0.6939, 0.7842], ["O", 0.4381, 0.3735, 0.8372], ["O", 0.957, 0.5981, 0.7265], ["Zr", 0.6743, 0.124, 0.7386], ["O", 0.7017, 0.2766, 0.767], ["O", 0.3236, 0.1601, 0.66], ["O", 0.9332, 0.4243, 0.9054], ["Zr", 0.0933, 0.5507, 0.8661], ["Zr", 0.6573, 0.6751, 0.6949], ["O", 0.5238, 0.8912, 0.8414], ["O", 0.1421, 0.0009, 0.7809], ["O", 0.9813, 0.4775, 0.962], ["O", 0.6666, 0.4853, 0.7134], ["O", 0.2722, 0.5208, 0.8551], ["O", 0.852, 0.7909, 0.7188], ["O", 0.8111, 0.8321, 0.7791], ["Zr", 0.8707, 0.8507, 0.9321], ["O", 0.8221, 0.142, 0.9006], ["O", 0.413, 0.3887, 0.7803], ["Mg", 0.9977, 0.2851, 0.807], ["O", 0.8311, 0.0656, 0.732], ["O", 0.5116, 0.4973, 0.6633], ["O", 0.0683, 0.0756, 0.7185], ["O", 0.6948, 0.6938, 0.8371], ["O", 0.9634, 0.3086, 0.8516], ["Zr", 0.2935, 0.2005, 0.8074], ["Mg", 0.8361, 0.6765, 0.7576], ["O", 0.1348, 0.2408, 0.7814], ["O", 0.3524, 0.1885, 0.9618], ["O", 0.8421, 0.6711, 0.664], ["Zr", 0.2594, 0.3895, 0.7499], ["O", 0.4891, 0.9319, 0.7246], ["Mg", 0.2727, 0.7739, 0.9338], ["Zr", 0.5082, 0.6735, 0.9339], ["O", 0.2784, 0.8185, 0.7747], ["O", 0.0014, 0.9785, 0.8977], ["O", 0.0031, 0.5016, 0.6622], ["O", 0.5093, 0.701, 0.797], ["Zr", 0.0956, 0.6043, 0.7595], ["O", 0.6786, 0.2394, 0.8321], ["Zr", 0.1484, 0.8419, 0.8109], ["Zr", 0.8465, 0.6907, 0.8608], ["Zr", 0.9608, 0.0235, 0.7627], ["O", 0.3818, 0.3359, 0.723], ["O", 0.2138, 0.9202, 0.7149], ["Zr", 0.8399, 0.4628, 0.6934], ["O", 0.8348, 0.6689, 0.9631], ["O", 0.1629, 0.8253, 0.9609], ["O", 0.664, 0.8119, 0.6625], ["Mg", 0.8001, 0.4138, 0.8034], ["O", 0.7884, 0.9716, 0.854], ["O", 0.6656, 0.3408, 0.9618], ["O", 0.9963, 0.0091, 0.6614], ["O", 0.4877, 0.5029, 0.9635], ["Mg", 0.3067, 0.3202, 0.9383], ["O", 0.2526, 0.6712, 0.7194], ["O", 0.8267, 0.2847, 0.709], ["O", 0.427, 0.4924, 0.9082], ["O", 0.1551, 0.6897, 0.8973], ["O", 0.526, 0.6702, 0.7275], ["Zr", 0.8297, 0.5055, 0.9341], ["O", 0.664, 0.3408, 0.661], ["Zr", 0.7008, 0.8878, 0.8113], ["O", 0.8386, 0.1672, 0.9632], ["O", 0.6816, 0.8202, 0.9628], ["Mg", 0.3055, 0.9994, 0.7527], ["Mg", 0.3682, 0.693, 0.8277], ["O", 0.1489, 0.3321, 0.6625], ["Zr", 0.7567, 0.2839, 0.8733], ["O", 0.5909, 0.9664, 0.7795], ["Mg", 0.5581, 0.5436, 0.8084], ["Zr", 0.444, 0.7651, 0.7559], ["Zr", 0.4994, 0.1833, 0.9285], ["Mg", 0.5149, 0.0657, 0.8135], ["O", 0.8542, 0.6722, 0.9067], ["O", 0.4297, 0.1552, 0.7808], ["O", 0.4829, 0.9908, 0.6609], ["Zr", 0.6121, 0.9348, 0.8843], ["O", 0.1589, 0.3369, 0.9632], ["O", 0.6662, 0.3675, 0.9051], ["O", 0.1085, 0.3668, 0.7192], ["O", 0.5251, 0.192, 0.7196], ["O", 0.4913, 0.0237, 0.9589], ["O", 0.1589, 0.8346, 0.661], ["Mg", 0.1968, 0.0279, 0.8727], ["Zr", 0.9855, 0.3024, 0.9346], ["O", 0.1609, 0.1788, 0.848], ["O", 0.3131, 0.037, 0.8325], ["Zr", 0.9696, 0.1818, 0.6951], ["O", 0.3434, 0.1925, 0.9014], ["O", 0.3426, 0.6695, 0.9618], ["Zr", 0.035, 0.8928, 0.6933], ["O", 0.1861, 0.6935, 0.8314], ["O", 0.444, 0.7947, 0.9093], ["O", 0.9838, 0.4356, 0.7867], ["O", 0.8729, 0.5183, 0.851], ["Mg", 0.1837, 0.5132, 0.6857], ["O", 0.5646, 0.0979, 0.8923], ["Zr", 0.9721, 0.1274, 0.8724], ["O", 0.0326, 0.8508, 0.8473], ["O", 0.9926, 0.9976, 0.9631], ["O", 0.8713, 0.0838, 0.7969], ["Zr", 0.4761, 0.2989, 0.6873]]}, "structure_after_r2scan": {"lattice_angstrom": [[9.228, 5.328, 0.0], [-9.228, 5.328, 0.0], [0.0, 0.0, 43.921]], "sites_fractional": [["Si", 0.001, 0.4977, 0.6239], ["Si", 0.1645, 0.8303, 0.6234], ["Si", 0.9983, 0.9975, 0.6242], ["Si", 0.164, 0.3302, 0.6242], ["Si", 0.3333, 0.6678, 0.624], ["Si", 0.3288, 0.1612, 0.6226], ["Si", 0.4996, 0.4963, 0.6249], ["Si", 0.664, 0.8278, 0.6255], ["Si", 0.4981, 0.9982, 0.6239], ["Si", 0.6662, 0.3312, 0.6235], ["Si", 0.8338, 0.6654, 0.6252], ["Si", 0.8343, 0.1627, 0.6254], ["C", 0.1658, 0.6646, 0.6094], ["C", 0.3311, 0.9966, 0.609], ["C", 0.1637, 0.1643, 0.6096], ["C", 0.3333, 0.4987, 0.6111], ["C", 0.5007, 0.8322, 0.6101], ["C", 0.4984, 0.3303, 0.6098], ["C", 0.6662, 0.6628, 0.6106], ["C", 0.8307, 0.9953, 0.6106], ["C", 0.6676, 0.1649, 0.6108], ["C", 0.8339, 0.4991, 0.6105], ["C", 0.9983, 0.8314, 0.6101], ["C", 0.9985, 0.3308, 0.6098], ["Si", 0.1665, 0.6662, 0.5666], ["Si", 0.3328, 0.9991, 0.5664], ["Si", 0.1657, 0.1661, 0.5666], ["Si", 0.3335, 0.4999, 0.5672], ["Si", 0.5003, 0.8331, 0.567], ["Si", 0.4998, 0.333, 0.5667], ["Si", 0.6666, 0.6659, 0.5672], ["Si", 0.8326, 0.9989, 0.5672], ["Si", 0.6671, 0.1663, 0.5671], ["Si", 0.8335, 0.5001, 0.5669], ["Si", 0.9994, 0.8329, 0.5668], ["Si", 0.9995, 0.3327, 0.5669], ["C", 0.1667, 0.5, 0.5524], ["C", 0.3333, 0.8333, 0.5524], ["C", 0.1667, 1.0, 0.5524], ["C", 0.3333, 0.3333, 0.5524], ["C", 0.5, 0.6667, 0.5524], ["C", 0.5, 0.1667, 0.5524], ["C", 0.6667, 0.5, 0.5524], ["C", 0.8333, 0.8333, 0.5524], ["C", 0.6667, 1.0, 0.5524], ["C", 0.8333, 0.3333, 0.5524], ["C", 0.0, 0.6667, 0.5524], ["C", 0.0, 0.1667, 0.5524], ["Si", 0.1667, 0.5, 0.5093], ["Si", 0.3333, 0.8333, 0.5093], ["Si", 0.1667, 1.0, 0.5093], ["Si", 0.3333, 0.3333, 0.5093], ["Si", 0.5, 0.6667, 0.5093], ["Si", 0.5, 0.1667, 0.5093], ["Si", 0.6667, 0.5, 0.5093], ["Si", 0.8333, 0.8333, 0.5093], ["Si", 0.6667, 1.0, 0.5093], ["Si", 0.8333, 0.3333, 0.5093], ["Si", 0.0, 0.6667, 0.5093], ["Si", 0.0, 0.1667, 0.5093], ["C", 0.1667, 0.6667, 0.4949], ["C", 0.3333, 0.0, 0.4949], ["C", 0.1667, 0.1667, 0.4949], ["C", 0.3333, 0.5, 0.4949], ["C", 0.5, 0.8333, 0.4949], ["C", 0.5, 0.3333, 0.4949], ["C", 0.6667, 0.6667, 0.4949], ["C", 0.8333, 0.0, 0.4949], ["C", 0.6667, 0.1667, 0.4949], ["C", 0.8333, 0.5, 0.4949], ["C", 0.0, 0.8333, 0.4949], ["C", 0.0, 0.3333, 0.4949], ["Si", 0.1667, 0.6667, 0.452], ["Si", 0.3333, 0.0, 0.452], ["Si", 0.1667, 0.1667, 0.452], ["Si", 0.3333, 0.5, 0.452], ["Si", 0.5, 0.8333, 0.452], ["Si", 0.5, 0.3333, 0.452], ["Si", 0.6667, 0.6667, 0.452], ["Si", 0.8333, 0.0, 0.452], ["Si", 0.6667, 0.1667, 0.452], ["Si", 0.8333, 0.5, 0.452], ["Si", 0.0, 0.8333, 0.452], ["Si", 0.0, 0.3333, 0.452], ["C", 1.0, 0.5, 0.4378], ["C", 0.1667, 0.8333, 0.4378], ["C", 0.0, 0.0, 0.4378], ["C", 0.1667, 0.3333, 0.4378], ["C", 0.3333, 0.6667, 0.4378], ["C", 0.3333, 0.1667, 0.4378], ["C", 0.5, 0.5, 0.4378], ["C", 0.6667, 0.8333, 0.4378], ["C", 0.5, 1.0, 0.4378], ["C", 0.6667, 0.3333, 0.4378], ["C", 0.8333, 0.6667, 0.4378], ["C", 0.8333, 0.1667, 0.4378], ["Si", 1.0, 0.5, 0.3946], ["Si", 0.1667, 0.8333, 0.3946], ["Si", 0.0, 0.0, 0.3946], ["Si", 0.1667, 0.3333, 0.3946], ["Si", 0.3333, 0.6667, 0.3946], ["Si", 0.3333, 0.1667, 0.3946], ["Si", 0.5, 0.5, 0.3946], ["Si", 0.6667, 0.8333, 0.3946], ["Si", 0.5, 1.0, 0.3946], ["Si", 0.6667, 0.3333, 0.3946], ["Si", 0.8333, 0.6667, 0.3946], ["Si", 0.8333, 0.1667, 0.3946], ["C", 0.1667, 0.6667, 0.3803], ["C", 0.3333, 0.0, 0.3803], ["C", 0.1667, 0.1667, 0.3803], ["C", 0.3333, 0.5, 0.3803], ["C", 0.5, 0.8333, 0.3803], ["C", 0.5, 0.3333, 0.3803], ["C", 0.6667, 0.6667, 0.3803], ["C", 0.8333, 0.0, 0.3803], ["C", 0.6667, 0.1667, 0.3803], ["C", 0.8333, 0.5, 0.3803], ["C", 0.0, 0.8333, 0.3803], ["C", 0.0, 0.3333, 0.3803], ["H", 0.1667, 0.6667, 0.3559], ["H", 0.3333, 0.0, 0.3559], ["H", 0.1667, 0.1667, 0.3559], ["H", 0.3333, 0.5, 0.3559], ["H", 0.5, 0.8333, 0.3559], ["H", 0.5, 0.3333, 0.3559], ["H", 0.6667, 0.6667, 0.3559], ["H", 0.8333, 0.0, 0.3559], ["H", 0.6667, 0.1667, 0.3559], ["H", 0.8333, 0.5, 0.3559], ["H", 0.0, 0.8333, 0.3559], ["H", 0.0, 0.3333, 0.3559], ["Si", 0.9996, 0.499, 0.0003], ["Si", 0.1659, 0.834, 0.9975], ["Si", 0.0014, 0.0024, 0.0001], ["Si", 0.1662, 0.3357, 0.0008], ["Si", 0.3341, 0.6681, 0.9994], ["Si", 0.3367, 0.1705, 0.9991], ["Si", 0.4992, 0.5023, 0.0006], ["Si", 0.6708, 0.8348, 0.0003], ["Si", 0.4986, 0.0063, 0.9967], ["Si", 0.6668, 0.3364, 0.0001], ["Si", 0.8345, 0.6704, 0.0011], ["Si", 0.8335, 0.1671, 0.0003], ["C", 0.1667, 0.6671, 0.0132], ["C", 0.3327, 0.0015, 0.0129], ["C", 0.1689, 0.1693, 0.0136], ["C", 0.3328, 0.502, 0.0146], ["C", 0.5021, 0.8382, 0.0121], ["C", 0.5014, 0.3361, 0.0143], ["C", 0.667, 0.6674, 0.0149], ["C", 0.8344, 0.0018, 0.0145], ["C", 0.6663, 0.1685, 0.0131], ["C", 0.8343, 0.5021, 0.014], ["C", 0.0016, 0.8357, 0.0141], ["C", 0.9994, 0.3339, 0.0148], ["Si", 0.1667, 0.6666, 0.0567], ["Si", 0.3331, 0.0001, 0.0564], ["Si", 0.1673, 0.1668, 0.057], ["Si", 0.333, 0.5004, 0.0574], ["Si", 0.5003, 0.8348, 0.0564], ["Si", 0.5002, 0.3336, 0.0572], ["Si", 0.6666, 0.6666, 0.0576], ["Si", 0.8333, 0.0001, 0.0573], ["Si", 0.6659, 0.1664, 0.0567], ["Si", 0.8334, 0.5002, 0.0573], ["Si", 0.0007, 0.8339, 0.057], ["Si", 0.0, 0.3335, 0.0575], ["C", 0.1667, 0.5, 0.0715], ["C", 0.3333, 0.8333, 0.0715], ["C", 0.1667, 1.0, 0.0715], ["C", 0.3333, 0.3333, 0.0715], ["C", 0.5, 0.6667, 0.0715], ["C", 0.5, 0.1667, 0.0715], ["C", 0.6667, 0.5, 0.0715], ["C", 0.8333, 0.8333, 0.0715], ["C", 0.6667, 1.0, 0.0715], ["C", 0.8333, 0.3333, 0.0715], ["C", 0.0, 0.6667, 0.0715], ["C", 0.0, 0.1667, 0.0715], ["Si", 0.1667, 0.5, 0.1147], ["Si", 0.3333, 0.8333, 0.1147], ["Si", 0.1667, 1.0, 0.1147], ["Si", 0.3333, 0.3333, 0.1147], ["Si", 0.5, 0.6667, 0.1147], ["Si", 0.5, 0.1667, 0.1147], ["Si", 0.6667, 0.5, 0.1147], ["Si", 0.8333, 0.8333, 0.1147], ["Si", 0.6667, 1.0, 0.1147], ["Si", 0.8333, 0.3333, 0.1147], ["Si", 0.0, 0.6667, 0.1147], ["Si", 0.0, 0.1667, 0.1147], ["C", 0.1667, 0.6667, 0.129], ["C", 0.3333, 0.0, 0.129], ["C", 0.1667, 0.1667, 0.129], ["C", 0.3333, 0.5, 0.129], ["C", 0.5, 0.8333, 0.129], ["C", 0.5, 0.3333, 0.129], ["C", 0.6667, 0.6667, 0.129], ["C", 0.8333, 0.0, 0.129], ["C", 0.6667, 0.1667, 0.129], ["C", 0.8333, 0.5, 0.129], ["C", 0.0, 0.8333, 0.129], ["C", 0.0, 0.3333, 0.129], ["Si", 0.1667, 0.6667, 0.172], ["Si", 0.3333, 0.0, 0.172], ["Si", 0.1667, 0.1667, 0.172], ["Si", 0.3333, 0.5, 0.172], ["Si", 0.5, 0.8333, 0.172], ["Si", 0.5, 0.3333, 0.172], ["Si", 0.6667, 0.6667, 0.172], ["Si", 0.8333, 0.0, 0.172], ["Si", 0.6667, 0.1667, 0.172], ["Si", 0.8333, 0.5, 0.172], ["Si", 0.0, 0.8333, 0.172], ["Si", 0.0, 0.3333, 0.172], ["C", 1.0, 0.5, 0.1862], ["C", 0.1667, 0.8333, 0.1862], ["C", 0.0, 0.0, 0.1862], ["C", 0.1667, 0.3333, 0.1862], ["C", 0.3333, 0.6667, 0.1862], ["C", 0.3333, 0.1667, 0.1862], ["C", 0.5, 0.5, 0.1862], ["C", 0.6667, 0.8333, 0.1862], ["C", 0.5, 1.0, 0.1862], ["C", 0.6667, 0.3333, 0.1862], ["C", 0.8333, 0.6667, 0.1862], ["C", 0.8333, 0.1667, 0.1862], ["Si", 1.0, 0.5, 0.2293], ["Si", 0.1667, 0.8333, 0.2293], ["Si", 0.0, 0.0, 0.2293], ["Si", 0.1667, 0.3333, 0.2293], ["Si", 0.3333, 0.6667, 0.2293], ["Si", 0.3333, 0.1667, 0.2293], ["Si", 0.5, 0.5, 0.2293], ["Si", 0.6667, 0.8333, 0.2293], ["Si", 0.5, 1.0, 0.2293], ["Si", 0.6667, 0.3333, 0.2293], ["Si", 0.8333, 0.6667, 0.2293], ["Si", 0.8333, 0.1667, 0.2293], ["C", 0.1667, 0.6667, 0.2437], ["C", 0.3333, 0.0, 0.2437], ["C", 0.1667, 0.1667, 0.2437], ["C", 0.3333, 0.5, 0.2437], ["C", 0.5, 0.8333, 0.2437], ["C", 0.5, 0.3333, 0.2437], ["C", 0.6667, 0.6667, 0.2437], ["C", 0.8333, 0.0, 0.2437], ["C", 0.6667, 0.1667, 0.2437], ["C", 0.8333, 0.5, 0.2437], ["C", 0.0, 0.8333, 0.2437], ["C", 0.0, 0.3333, 0.2437], ["H", 0.1667, 0.6667, 0.268], ["H", 0.3333, 0.0, 0.268], ["H", 0.1667, 0.1667, 0.268], ["H", 0.3333, 0.5, 0.268], ["H", 0.5, 0.8333, 0.268], ["H", 0.5, 0.3333, 0.268], ["H", 0.6667, 0.6667, 0.268], ["H", 0.8333, 0.0, 0.268], ["H", 0.6667, 0.1667, 0.268], ["H", 0.8333, 0.5, 0.268], ["H", 0.0, 0.8333, 0.268], ["H", 0.0, 0.3333, 0.268], ["O", 0.3256, 0.6745, 0.6614], ["Zr", 0.3298, 0.3878, 0.8719], ["O", 0.85, 0.1581, 0.6624], ["Zr", 0.5676, 0.3552, 0.7547], ["O", 0.7118, 0.5234, 0.7816], ["Zr", 0.3424, 0.8475, 0.6902], ["O", 0.6939, 0.8099, 0.9059], ["O", 0.2716, 0.5827, 0.7728], ["O", 0.1345, 0.2972, 0.9032], ["O", 0.0121, 0.7253, 0.7814], ["O", 0.4477, 0.3928, 0.8365], ["O", 0.9739, 0.644, 0.7212], ["Zr", 0.6851, 0.1319, 0.7375], ["O", 0.6903, 0.2639, 0.7708], ["O", 0.3252, 0.1589, 0.6598], ["O", 0.9433, 0.436, 0.9052], ["Zr", 0.1002, 0.5662, 0.8652], ["Zr", 0.6392, 0.6658, 0.6951], ["O", 0.5309, 0.8813, 0.8419], ["O", 0.1492, 0.0227, 0.7815], ["O", 0.9836, 0.48, 0.9621], ["O", 0.6597, 0.4806, 0.7126], ["O", 0.2757, 0.5297, 0.8549], ["O", 0.8258, 0.7815, 0.7172], ["O", 0.8267, 0.8593, 0.7782], ["Zr", 0.874, 0.8554, 0.9318], ["O", 0.8345, 0.1548, 0.9004], ["O", 0.4313, 0.411, 0.7789], ["Mg", 0.0135, 0.3126, 0.8053], ["O", 0.8578, 0.0969, 0.7311], ["O", 0.5068, 0.4892, 0.6631], ["O", 0.0658, 0.0464, 0.7194], ["O", 0.7161, 0.7123, 0.8353], ["O", 0.9723, 0.3233, 0.8509], ["Zr", 0.3019, 0.223, 0.8064], ["Mg", 0.8436, 0.701, 0.7585], ["O", 0.1537, 0.2714, 0.7809], ["O", 0.3551, 0.1914, 0.9617], ["O", 0.8406, 0.6682, 0.6635], ["Zr", 0.293, 0.4302, 0.7477], ["O", 0.5158, 0.9239, 0.7211], ["Mg", 0.2757, 0.7802, 0.9336], ["Zr", 0.5103, 0.6789, 0.9343], ["O", 0.296, 0.8437, 0.7722], ["O", 0.0015, 0.9818, 0.8964], ["O", 0.0046, 0.4982, 0.6618], ["O", 0.5252, 0.7134, 0.7954], ["Zr", 0.1029, 0.6268, 0.7578], ["O", 0.6871, 0.2572, 0.8328], ["Zr", 0.1717, 0.8652, 0.8101], ["Zr", 0.865, 0.7126, 0.861], ["Zr", 0.979, 0.054, 0.7641], ["O", 0.3792, 0.3194, 0.7241], ["O", 0.2217, 0.9153, 0.714], ["Zr", 0.8445, 0.4806, 0.6918], ["O", 0.8358, 0.6714, 0.9631], ["O", 0.1625, 0.825, 0.961], ["O", 0.6556, 0.8059, 0.6627], ["Mg", 0.808, 0.4268, 0.8038], ["O", 0.7966, 0.9835, 0.8542], ["O", 0.6693, 0.3447, 0.9619], ["O", 0.0018, 0.9981, 0.6623], ["O", 0.4888, 0.5067, 0.9635], ["Mg", 0.3105, 0.324, 0.938], ["O", 0.2487, 0.6652, 0.7191], ["O", 0.8235, 0.3205, 0.7148], ["O", 0.4315, 0.5001, 0.9082], ["O", 0.1618, 0.7073, 0.8961], ["O", 0.4912, 0.6323, 0.729], ["Zr", 0.8359, 0.5128, 0.9342], ["O", 0.666, 0.3397, 0.6613], ["Zr", 0.7118, 0.9034, 0.8116], ["O", 0.8425, 0.1716, 0.963], ["O", 0.6833, 0.8235, 0.9629], ["Mg", 0.3001, 0.0273, 0.7497], ["Mg", 0.3718, 0.6926, 0.8254], ["O", 0.1553, 0.3282, 0.6616], ["Zr", 0.7655, 0.2928, 0.8738], ["O", 0.6017, 0.9786, 0.7788], ["Mg", 0.5757, 0.5596, 0.8078], ["Zr", 0.4504, 0.7792, 0.757], ["Zr", 0.5065, 0.1891, 0.9289], ["Mg", 0.5447, 0.1088, 0.8058], ["O", 0.8628, 0.6797, 0.9068], ["O", 0.4279, 0.171, 0.7795], ["O", 0.4842, 0.9928, 0.6606], ["Zr", 0.615, 0.9376, 0.8839], ["O", 0.1606, 0.3376, 0.9631], ["O", 0.6743, 0.3742, 0.9053], ["O", 0.1269, 0.3556, 0.7181], ["O", 0.5211, 0.1805, 0.7208], ["O", 0.4934, 0.027, 0.9591], ["O", 0.1596, 0.8267, 0.6609], ["Mg", 0.2106, 0.0409, 0.8717], ["Zr", 0.9899, 0.3068, 0.9344], ["O", 0.1718, 0.1916, 0.8477], ["O", 0.3268, 0.0572, 0.8309], ["Zr", 0.9979, 0.1665, 0.6926], ["O", 0.353, 0.2012, 0.9013], ["O", 0.3425, 0.6718, 0.9617], ["Zr", 0.0266, 0.8606, 0.6948], ["O", 0.1939, 0.7044, 0.8293], ["O", 0.4481, 0.8011, 0.9098], ["O", 0.9849, 0.454, 0.7836], ["O", 0.8853, 0.5372, 0.8505], ["Mg", 0.1793, 0.5061, 0.6851], ["O", 0.575, 0.1051, 0.8927], ["Zr", 0.9813, 0.14, 0.8714], ["O", 0.0515, 0.8663, 0.8463], ["O", 0.9953, 0.9998, 0.9629], ["O", 0.8833, 0.1065, 0.7986], ["Zr", 0.4766, 0.2898, 0.6877]]}, "definitions": "The barrier for holes is the channel's valence edge less the insulator's, and that for electrons is the insulator's conduction edge less the channel's. By our own rule, the glass's valence edge passes over one filled level for every 20 anions, which in oxides usually puts it 0.2 to 0.7 eV under the highest, and with nitrogen can put it further. Its conduction edge passes over up to as many empty levels that are spread over fewer than ten atoms.", "run_times": ["r²SCAN and HSE06 on the channel's crystal (8 atoms): 8 s on 16 vCPUs (Intel Xeon).", "melt, quench and vibrations of the glass with PET-MAD, 6 runs (108 atoms): 1,157 to 1,258 s each on 4 vCPUs (Intel Xeon).", "r²SCAN relaxation of the glass in the DFT code, 6 runs (108 atoms): 94 to 515 s each on 16 vCPUs (AMD EPYC, Intel Xeon).", "levels of the glass in the DFT code, once with HSE06 and twice with dielectric-dependent PBE0, 6 runs (108 atoms): 250 to 481 s each on 16 vCPUs (AMD EPYC).", "melt and quench of the insulator on the channel with PET-MAD, 10 runs (280 atoms): 632 to 1,877 s each on 16 vCPUs (AMD EPYC, Intel Xeon).", "r²SCAN relaxation of the stack in the DFT code, 10 runs (376 atoms): 176 to 537 s each on 16 vCPUs (AMD EPYC, Intel Xeon)."]}